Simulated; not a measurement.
{"formula": "Fr2RbFeF6", "space_group": "Fm-3m", "property": "Bader charges", "method": {"name": "r²SCAN+U (U = 2.5 eV on Fe), with Bader's analysis of the density", "program": "our DFT code", "known_error": "In our tests on over 100 crystals, our DFT code's and VASP's mean charges of an element differed by 0.01 e in the median, and by about 0.3 e at most, in perchlorates, where our DFT code's match a calculation with all the electrons."}, "notes": ["A Bader charge is not an oxidation state: in a salt it's usually smaller, and in an alloy it also counts how the atoms share the space.", "Our own script averages the atoms' charges, and gives any maximum of the density on a bond between two like atoms of a non-metal or metalloid to those atoms.", "The values leave out spin–orbit coupling.", "The remaining notes are on the crystal's structure and ground state.", "Nearly all the compounds of Fr from which the hull is built are copies of like elements' compounds, so a missing competing phase is likelier than usual.", "In our tests on five chlorides and bromides, the gap in r²SCAN with a U was up to 1.5 eV too narrow. We have tested no fluoride, whose gap may be several eV too narrow.", "r²SCAN+U can choose the wrong magnetic order, or give one to a crystal that really has none."], "caution": "The crystal's structure or ground state is in some doubt; see the notes after the results.", "values": {"mean_charges_e": {"Fr": 0.94, "Rb": 0.9, "Fe": 2.13, "F": -0.82}, "mean_basin_volumes_Å3": {"Fr": 38.6, "Rb": 23.6, "Fe": 7.2, "F": 15.6}}, "structure": {"cell": {"a": 9.31}, "sites": [["Fr", "8c", 0.25, 0.25, 0.25], ["Rb", "4a", 0, 0, 0], ["Fe", "4b", 0.5, 0.5, 0.5], ["F", "24e", 0.2905, 0, 0]], "relaxed_in": "r²SCAN+U (U = 2.5 eV on Fe)", "starting_structure": "a guess, made by putting other elements into another crystal's structure, with its cell estimated from like compounds, by learned potentials and a fit to DFT's volumes"}, "ground_state": {"method": "r²SCAN+U", "program": "our DFT code", "energy_above_hull_meV_per_atom": 0, "magnetic_order": "ferromagnetic", "kind_of_order_is_decided_in_this_method": false}, "notes_on_the_results": {"notes": ["The remaining notes are on the crystal's structure and ground state.", "The magnetic order is undecided, since the lowest states are too close to rank with confidence.", "The gap depends on the order: in r²SCAN+U and on the same k-points, another state, with opposed spins and no net moment, has a gap that is 0.13 eV wider."]}, "run_times": {"this_property": ["Our DFT code, r²SCAN+U single point with Bader charges (10 atoms, 6×6×6 k-mesh, spin-polarised): 15 s on 4 vCPUs (AMD EPYC)."]}}